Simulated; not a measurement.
{"formula": "MnV5Cl12", "space_group": "C2/m", "property": "band gap", "method": {"name": "HSE06, without phonons or spin–orbit coupling", "program": "dft", "known_error": "In our tests on 44 magnetic insulators of 3d metals, HSE06 missed the measured gap, mostly an edge of absorption, by 0.7 eV on average, and was usually too wide."}, "notes": ["Excitations within a partly filled d shell can absorb light far below this gap.", "The remaining notes are on the crystal's structure and ground state.", "A non-collinear magnetic order, of which none was calculated, may be lower.", "r²SCAN+U+rVV10 can choose the wrong magnetic order, or give one to a crystal that really has none."], "caution": "The crystal's structure or ground state is in some doubt; see the notes after the results.", "structure": {"cell": {"a": 6.271, "b": 10.757, "c": 11.814, "beta": 100.37}, "sites": [["Mn", "2a", 0, 0, 0], ["V", "2d", 0, 0.5, 0.5], ["V", "4g", 0, 0.3337, 0], ["V", "4h", 0, 0.1666, 0.5], ["Cl", "4i", 0.1278, 0, 0.381], ["Cl", "4i", 0.2959, 0, 0.8794], ["Cl", "8j", 0.1279, 0.3333, 0.3812], ["Cl", "8j", 0.2111, 0.1693, 0.1201]], "relaxed_in": "r²SCAN+U+rVV10 (U = 1.7 eV on Mn and 1 eV on V)", "starting_structure": "a calculated one from the Alexandria database"}, "values": {"band_gap_eV": 3.94, "gap_type": null, "least_direct_gap_eV": null, "sizes_of_the_largest_moments_within_atomic_spheres_μB": {"Mn": 4.48, "V": 2.49}}, "ground_state": {"method": "r²SCAN+U+rVV10", "program": "dft", "energy_above_hull_meV_per_atom": 1, "band_gap_eV": 3.08, "magnetic_order": "antiferromagnetic"}, "notes_on_the_results": {"notes": ["Whether the gap is direct is left open, since the calculated cell, of 36 atoms, is nearly 6 copies of a smaller one, whose bands it folds together.", "The remaining notes are on the crystal's structure and ground state.", "In its magnetic order, a distortion strains the crystal by up to 0.9% and shifts atoms by up to 0.02 Å, which is averaged out in the structure that is given."]}, "run_times": {"this_property": ["HSE06 single point with band energies (36 atoms, 12 k-points, bands at 8 k-points, spin-polarised): 2.2 min on 32 vCPUs (Intel Xeon)."]}}